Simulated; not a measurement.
{"formula": "LaPtP", "space_group": "P6_3/mmc", "property": "band gap", "method": {"name": "HSE06, without phonons or spin–orbit coupling, but for the values that name the coupling", "program": "dft", "known_error": "In our tests HSE06 closed several narrow gaps, of up to 0.3 eV, and an optical one of 0.75 eV. A zero can also be false where the real crystal has a lower symmetry."}, "structure": {"cell": {"a": 4.222, "c": 8.251}, "sites": [["La", "2a", 0, 0, 0], ["Pt", "2c", "1/3", "2/3", 0.25], ["P", "2d", "1/3", "2/3", 0.75]], "relaxed_in": "r²SCAN", "starting_structure": "a calculated one from the Materials Project"}, "values": {"band_gap_eV": 0.0, "band_gap_with_spin_orbit_eV": 0.0}, "ground_state": {"method": "r²SCAN", "program": "dft", "energy_above_hull_meV_per_atom": 0, "band_gap_eV": 0.0, "band_gap_with_spin_orbit_eV": 0.0, "magnetic_order": "none"}, "notes_on_the_results": {"notes": ["When HSE06 is made self-consistent with spin–orbit coupling, there is still no gap."]}, "run_times": {"this_property": ["HSE06 single point with band energies (6 atoms, 196 k-points, bands at 3 k-points): 63 s on 16 vCPUs (AMD EPYC).", "r²SCAN+SOC single point with band energies (6 atoms, 256 k-points, with a search for the band edges over many further k-points): 11 s on 16 vCPUs (AMD EPYC).", "HSE06+SOC single point with band energies (6 atoms, 196 k-points, bands at 2 k-points): 7.0 min on 16 vCPUs (Intel Xeon).", "Together these used 2.2 vCPU-hours."]}}